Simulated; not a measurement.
{"formula": "Th2PtP2", "space_group": "P6_3/mmc", "property": "relaxed structure and formation energy", "method": {"name": "r²SCAN", "program": "our DFT code", "known_error": "On compounds other than oxides and halides in our tests, it missed measured formation enthalpies by 0.06 eV per atom and volumes by 1.6% on average. Its competing phases and elements may have used any of our builds. Put on one zero, their energies agreed within 0.13 meV per atom in nine of ten, but about one magnetic run in fifty ended in another state."}, "notes": ["A learned potential took the relaxation's first steps, and DFT finished it. No distortion of lower symmetry was looked for, except any that an order of spins or orbitals brings, so the crystal may be unstable against one.", "The values with spin–orbit coupling rest on a further run, with no atom moved. All the others leave it out. In our tests on ThN and ThTe, the coupling raised the formation energy by 0.01 eV per atom in our DFT code, but by 0.06 and 0.03 in VASP.", "The hull is built from a list of measured and predicted phases of these elements, in the same method. Most of those were relaxed by a learned potential and then loosely by DFT, which in a few left the potential's cell as it was.", "In our tests the cohesive energies of 22 transition metals missed by 0.4 eV per atom on average, and a compound carries its elements' errors in proportion.", "In our tests the cohesive energies of Th to Cm missed by up to 1 eV per atom.", "The states at the Fermi level are averaged over about 0.1 eV.", "A label such as P1 counts that element's sites, in the structure's order.", "The formation energy is relative to fcc Th, fcc Pt and black P (measured enthalpies usually start from red P or else from white P, which lies higher).", "Our list of phases has no other structure of this formula, so none was compared.", "Thorium has no stable isotope, so this crystal is radioactive."], "structure": {"cell": {"a": 4.169, "c": 14.766}, "sites": [["Th", "4f", "1/3", "2/3", 0.6115], ["Pt", "2b", 0, 0, 0.25], ["P", "2a", 0, 0, 0], ["P", "2c", "1/3", "2/3", 0.25]], "relaxed_in": "r²SCAN", "before_relaxation": {"source": "a calculated one from the Alexandria database", "space_group": "P6_3/mmc", "cell": {"a": 4.181, "c": 14.689}, "sites": [["Th", "4f", "1/3", "2/3", 0.6112], ["Pt", "2b", 0, 0, 0.25], ["P", "2a", 0, 0, 0], ["P", "2c", "1/3", "2/3", 0.25]]}}, "values": {"formation_energy_eV_per_atom": -1.618, "energy_above_hull_meV_per_atom": 0, "cohesive_energy_eV_per_atom": 6.48, "band_gap_eV": 0.0, "states_at_fermi_level_per_eV_per_atom": 0.21, "unenhanced_sommerfeld_coefficient_mJ_per_K2_per_mol_of_atoms": 0.5, "density_g_per_cm3": 10.78, "volume_Å3_per_atom": 22.22, "magnetic_order": "none", "formation_energy_with_spin_orbit_eV_per_atom": -1.614, "band_gap_with_spin_orbit_eV": 0.0, "states_at_fermi_level_with_spin_orbit_per_eV_per_atom": 0.22, "dimensions_of_bonding": 3, "is_polar": false, "nearest_neighbours_Å": {"Pt–P": 2.41, "Th–P": 2.92}, "neighbours": {"Th": "6 P (3 at 2.92 and 3 at 3.16 Å) and 3 Pt at 3.16 Å [ThP₆ octahedron, angles 83 to 93°]", "Pt": "3 P at 2.41 Å and 6 Th at 3.16 Å [PtP₃ trigonal plane]", "P1": "6 Th at 2.92 Å", "P2": "3 Pt at 2.41 Å and 6 Th at 3.16 Å"}, "lowest_mixture_of_other_formulas": [{"formula": "ThPtP", "space_group": "P-6m2", "share_of_atoms": 0.6, "formation_energy_eV_per_atom": -1.493, "structure_is_from": "OQMD"}, {"formula": "ThP", "space_group": "Fm-3m", "share_of_atoms": 0.4, "formation_energy_eV_per_atom": -1.741, "structure_is_from": "the Materials Project"}], "energy_above_that_mixture_meV_per_atom": -26}, "notes_on_the_results": {"notes": ["Through its 6 P, Th shares a face with 1 Th, edges with 9 Th and 3 Pt, and corners with 9 Th (Th–P–Th 135 to 180°) and 3 Pt. Through its 3 P, Pt shares edges with 6 Th, and corners with 6 Th and 6 Pt (Pt–P–Pt 120°).", "The relaxed crystal is itself among the listed phases, one from Alexandria.", "No lower state came from starting with parallel spins.", "It has no gap, as the valence and conduction bands overlap, by at least 0.66 eV.", "With spin–orbit coupling it has no gap, as the valence and conduction bands overlap by at least 0.51 eV. Without it there is none, as they overlap by at least 0.66 eV. The two overlaps come from different k-points, so a change in them needn't all be the coupling's."]}, "run_times": {"relaxation_and_ground_state": ["The learned potential PET-MAD, first guess at the structure, which DFT may not use (10 atoms): 15 s on 4 vCPUs (AMD EPYC).", "Our DFT code, r²SCAN single point, 5 runs (10 atoms): from 8 s (72 k-points, spin-polarised) to 27 s (243 k-points, spin-polarised, light settings) on 4 vCPUs, summing to 75 s.", "Our DFT code, r²SCAN relaxation (10 atoms, 243 k-points, 7 steps): 16 s on 4 vCPUs (Intel Xeon 6975P-C).", "Our DFT code, r²SCAN single point with band energies, 4 runs (10 atoms, 300 k-points): from 12 s (bands at 12 k-points) to 43 s (bands at 260 k-points) on 4 vCPUs (Intel Xeon), summing to 95 s.", "Our DFT code, r²SCAN single point with density of states (10 atoms, 98 k-points, 784-point k-mesh for the density of states): 20 s on 4 vCPUs (Intel Xeon 6975P-C).", "Our DFT code, r²SCAN+SOC single point with density of states (10 atoms, 98 k-points, 784-point k-mesh for the density of states): 35 s on 4 vCPUs (AMD EPYC).", "Our DFT code, r²SCAN+SOC single point with band energies (10 atoms, 98 k-points, bands at 11 k-points): 42 s on 4 vCPUs (Intel Xeon Platinum 8259CL).", "Together these used 20 vCPU-minutes."]}}